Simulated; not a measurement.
{"formula": "MgAg6", "space_group": "R-3m", "property": "electric field gradients and quadrupole couplings", "method": {"name": "r²SCAN", "program": "dft", "known_error": "In our tests on 74 crystals, 83 quadrupole couplings of various elements lay typically 10% from the measured ones, and within 25% four times in five, though small ones can be far off."}, "notes": ["The gradients are for atoms at rest. Vzz is the tensor's principal value of largest size. A coupling is the size of eQVzz/h, for the isotope's tabulated quadrupole moment Q (Stone, IAEA, INDC(NDS)-0833, 2021). A site's number counts its element's sites in the structure's order."], "caution": "Some of these results are doubtful; see the notes after them.", "values": {"sites": {"Mg": {"Vzz_1e21_V_per_m2": 0.02}, "Ag1": {"Vzz_1e21_V_per_m2": 1.88, "asymmetry": 0.0}, "Ag2": {"Vzz_1e21_V_per_m2": -2.09, "asymmetry": 0.0}, "Ag3": {"Vzz_1e21_V_per_m2": null}}}, "structure": {"cell": {"a": 4.626, "c": 19.807}, "sites": [["Mg", "3a", 0, 0, 0], ["Ag", "6c", 0, 0, 0.1428], ["Ag", "6c", 0, 0, 0.2857], ["Ag", "6c", 0, 0, 0.4283]], "relaxed_in": "r²SCAN", "starting_structure": "a calculated one from the Alexandria database"}, "ground_state": {"method": "r²SCAN", "program": "dft", "energy_above_hull_meV_per_atom": 32, "magnetic_order": "none"}, "notes_on_the_results": {"notes": ["In 10²¹ V/m², Vzz comes out as −0.06 (asymmetry 0.00) at Ag3. That isn't given as a value, since it changes much with the k-points.", "At Mg, a coarser mesh of k-points changes the gradient by 42%.", "At Ag1 and Ag2, a coarser mesh of k-points may change the gradient by up to a quarter, or by 0.04 × 10²¹ V/m² where it is small.", "At Mg the asymmetry comes out as 0.00, with Vzz along c (towards a neighbouring Ag), and 25Mg's coupling and highest NQR line as 0.103 and 0.031 MHz. Only Vzz is given as a value, and it shows only that the gradient is near zero, since in a metal so small a one may be mostly the k-mesh's noise."]}, "run_times": {"this_property": ["r²SCAN single point with electric field gradients (7 atoms, 4,000 k-points): 16 s on 16 vCPUs (AMD EPYC).", "r²SCAN single point with electric field gradients (7 atoms, 1,568 k-points): 22 s on 4 vCPUs (AMD EPYC).", "Together these used 5.7 vCPU-minutes."]}}